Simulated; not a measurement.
{"film": "NiAl", "face": "NiAl(100)", "precursor": "Ni(iPr-amd)2", "co_reactants": ["Al(CH3)3"], "abbreviations": {"HiPr-amd": "N,N'-diisopropylacetamidine, C8H18N2", "iPr-amd": "N,N'-diisopropylacetamidinate, C8H17N2"}, "about": "A calculated cycle of thermal atomic layer deposition (ALD), in growth on one face of the film itself, so it says nothing of nucleation on another material. Its values are calculated, and use a measurement only where they say so. The precursor and the process may never have been tried, and volatility wasn't calculated. * marks an adsorbed species, (g) a gas and (s) a solid. Formulas show which atoms are joined, and no multiple bonds.", "caveat": "In rev-vdW-DF2's tests of this slab with Cl, CO and an adatom, a finer k-mesh than the energies' moved an energy of adsorption by up to 0.02 eV (1.4%), a wider cell (where the site was the same) by 0.007 eV (0.4%), and more held layers by 0.03 eV (1.9%), where the percentages are of those energies' mean size.", "series": ["Thermal ALD on NiAl(100) with Al(CH3)3, in which the metal's precursor changes", "Thermal ALD on NiAl(100) from Ni(iPr-amd)2, in which the co-reactant changes", "Thermal ALD from Ni(iPr-amd)2 and Al(CH3)3, in which the film or its face changes"], "conditions": "Ni(iPr-amd)2 at 10 Pa for 2 s, then Al(CH3)3 at 100 Pa for 10 s, each followed by 5 s in vacuum. Single Al(CH3)3 units are in equilibrium with larger molecules, which are taken to land as such units with no barrier.", "method": {"slab": "The slab was cut from the crystal at rev-vdW-DF2's lattice (a = 2.881 Å), and is 8.6 Å thick, with its lowest 57% of atoms held and Al outermost. In rev-vdW-DF2 its surface energy is 26% above that of the lowest face that was tried, (110), at chemical potentials midway between those of the film's equilibria with its two neighbouring solids.", "dft": "Plane-wave PAW DFT in our DFT code. Each adsorbed fragment and each step was calculated alone on a slab about 11 to 14 Å wide. Learned potentials proposed poses and paths, and rev-vdW-DF2 gave the structures and the adsorbates' harmonic vibrations. r²SCAN+rVV10, optB88-vdW and RPBE are single points on those. optB88-vdW is close kin to rev-vdW-DF2, so their agreement shows little. RPBE has no dispersion, and can leave a molecule unbound on those structures, which acts as a false barrier to its landing, so its kinetics means little for bulky precursors.", "network": "The steps were listed by rule: the loss of each ligand, the scissions of small fragments, chosen transfers of H and of ligands, and the ways to volatile products. A step outside that list may be faster. A metal complex or silane that any of our cycles doses is taken only in the pose in which it lands, even where a step makes it on the face. Some have a form that is lower by 0.2 to about 2 eV, so such a step can be far too slow. A larger ligand breaks down only by the one or two routes that a rough search with the learned potential PET-MAD found easiest, and takes H in one order. That choice matters: for one Ru precursor, adding other cycles' carbon fragments cut the growth 7 to 600 times, and the precursor's own deposition thousands of times. The co-reactant by itself runs on all this cycle's steps, which depend on the precursor's ligands, so its own deposit, and whether growth counts as self-limited, can differ greatly between cycles on one face.", "rates": "Harmonic transition-state theory, on the adsorbates' own modes less a saddle's lowest, with those under 50 cm⁻¹ raised to that, and ideal gases with their full entropy. There's no tunnelling, and equivalent paths count once. Diffusion and a molecule's landing in its adsorbed state are assumed to have no barrier. An atom joins or leaves a solid, with no barrier, as a bare adatom. On a flat face a lone one usually lies well above the solid, so the last ligand may leave more easily at a real step or island. A metal atom can also do so with one of the face's O, as at a kink, and in a further run with one halogen. Either can give etching, which may or may not be real. Where DFT's layers of a compound film's own elements, or of Al or Zn, gather into islands, atoms also pass straight between those and the solids, which can speed etching as well as growth, though a step's values are a lone adatom's. Other atoms first have to leave theirs.", "simulation": "Our own mean-field rate equations, with 15 sites a nm² and nothing fitted to measurements, ran from the clean face for up to 100 cycles. Residues can go on building up for thousands, so even a growth that isn't marked as still changing may later fall, or stop. By-products never return, one with a metal, Si or B but no C or H leaves no faster than its vapour pressure in that functional allows (where it isn't also a reactant, and the calculated solids and 100 Pa of O2 can make it up; RPBE's is often many powers of ten above the others', and can give false etching), and the face keeps its structure. In a cycle, residues stay on top and block the face, and a solid that their chemical potentials favour is only noted. The precursor was also run by itself, on the steps that all its cycles on this face share, and once more with its metal's carbides, nitrides, oxides and phosphides free to grow and one atomic layer of the film within reach. Any carbon of its own can also become graphite, with no barrier, in a third such run, and in no other. In those three its own O, and its N except on a nitride, are crowded as its other fragments are. No other solid has a surface of its own, so the model can miss the growth of an oxide that ends a real window. The cycles ended sooner only where they repeated exactly, or were very slow to integrate. Any others are marked as still changing if their deposit varied by over 5% plus 0.005 atoms a nm² in the last 30, unless they swing. A swing's mean can depend on the time steps. The metal and each calculated compound of the film's two elements can grow, with no barrier to nucleation or to mixing, though a bare metal atom reaches a compound only through its pure solid, and one atomic layer of the earlier film can react in each cycle, or in the whole of a reactant's run by itself. Many windows rest on that depth. Bare foreign adatoms that are under 1e-20 a site name no solid, unless the face also holds islands of them, or bare carbon chains.", "crowding": "A fragment's binding weakens as in DFT's layers of it, or of one with the same two or more atoms other than H, and steeply beyond the densest, which a small cell can make too sharp for a large ligand. Any other, and NH3, is raised by the layer's spreading pressure times its van der Waals footprint, and if it's volatile by at most its binding. Any attraction in DFT's layers is left out, unless single atoms gather into islands. A gas with a calculated vapour pressure counts as volatile above 1e-4 Pa, a sharp switch that can itself start or stop the growth. Only this cycle's own layers lend their curves, so another cycle on this face may crowd the same fragment differently. A molecule that may lie on top of the layer takes almost no room, so one that evaporates slowly can pile up past a layer. A metal complex's saddle is raised as its reactants are, and any other by the mean of its two sides. There are no hydrogen bonds between unlike species, so NH3 and H2O are hindered too much. In 5678 of our rev-vdW-DF2 calculations of a fragment or a saddle in a layer of another, made after this rule was chosen, the mean rise was 0.52 eV, and 0.80 eV by this rule, whose mean error was 0.50 eV (77% of the rises' mean size). 40% of those layers were of O, CO, Cl or F, and 75% on pure metals. A full layer can jam, since a step's products need their whole size in it, which can give a false lack of growth. Growth can be very sensitive to those sizes: making one residue 7% smaller cut one cycle's a hundredfold, and giving fragments that differ only in H their own sizes, in place of one, moved some onsets by over 200 K, in several functionals alike. The model also assumes that H crowds only H, that bare metal atoms crowd only each other, that a co-reactant's own O, N, halogen, Si, B, Al or Zn species crowd only each other (but for O beside a halide or oxide precursor), and that all the rest crowd each other. In DFT's layers those groups do crowd each other. The assumption stands in for a real layer's defects and for reactions on top of it, so the groups' amounts can add up to more than a real face holds. One further run has a single group. Where a layer was calculated in two cells, and its lone fragment binds more strongly in the wider one than in the narrower, that gain is left out, as is any smaller repulsion."}, "checks_against_measurements": ["This model missed our pass mark against published processes (70% of each outcome right, and temperatures within 50 K, better than guessing their median and 75% in order). So did an earlier version, whose cases guided its changes. It ran at its own doses, on flat faces, and is fitted to no case, but wasn't built blind to any. Growth counted, self-limited or not, at any temperature that the paper tried, unless one foreign solid stayed favoured. The figures are rev-vdW-DF2's. Its new cases are too few for a pass. Of 6 processes that grew the metal, it grew it in 3, but all of those are just old cases with one more dose. In 6 that grew an oxide or a nitride, it grew no metal, but nothing else either. For 7 precursors, its temperatures of decomposition were a mean 219 K from the published ones (42% of the absolute temperature; +162 K with its sign), or 120 K (23%; +40 K) if their carbon can become graphite, against 85 K for guessing their median. Many of the published ones are only upper bounds, and one is disputed. On the old cases, which are no test of the changes, it grew the metal in 19 of the 24 that did (RPBE in 4, and rev-vdW-DF2 in 2 if every adsorbate crowds every other), and wrongly in 3 of the 11 that didn't. It was off by 78 K (16%; +58 K) in 18 lowest reported temperatures of growth, against 47 K for guessing, and by 267 K (50%; +255 K) in 8 of decomposition, or 126 K (24%; +37 K) with graphite, against 86 K. Temperatures outside 50 to 650 °C count as those ends, and without graphite 9 of the 15 precursors didn't decompose below 650 °C. Most of the processes that grew the metal burn the ligands of Ru, Rh or Ir, and none confirms the model's growth from a chloride, or of a silicide or an aluminide.", "The model also missed our pass mark on published processes for Co, Cu, Ni, Pt, W and four nitrides, with no silicide or aluminide among them. They were listed beforehand, but the model was then changed after runs on closely related cycles, and a few weren't calculated. In rev-vdW-DF2 it grew the metal in 13 of 15 that did (7 if every adsorbate crowds every other, and 4 in RPBE), though two of those were only a Cu precursor's own decomposition. The count stayed at 13 until more of nitrogen's steps were added, which made it 14, but that came after these results had been seen, so the gain is no test. It grew the metal in just 2 of 12 more that had been set aside as poorer tests. It grew a conducting nitride in 2 of 10 that did, and only from 450 °C. Of 28 that gave an oxide, another nitride or nothing, it wrongly grew the conductor in 11 (4 with that crowding), and nothing in 14. With O₂ or O₃ as the only co-reactant, all 12 processes of Co, Cu, Ni and W really gave oxides, but it gave the metal in 7. It was off by a mean 122 K (23% of the absolute temperature; +89 K with its sign) in 11 lowest reported temperatures of growth, most of all on the nitrides, against 79 K for guessing their median. In 11 temperatures of decomposition, many only bounds and none on Cu or Ni, it was off by 264 K (51%; +264 K), or 135 K (26%; +84 K) with graphite, against 66 K. Those figures count as 650 °C the 2 that didn't grow below that, and the 7 that didn't decompose (1 with graphite).", "Against the tabulated enthalpies of 26 whole reactions of 12 precursors (halides, carbonyls and RuO₄), for each molecule of precursor, the mean absolute error was 1.57 eV (47% of the mean size) in rev-vdW-DF2, 1.59 (47%) in r²SCAN+rVV10, 1.94 (57%) in optB88-vdW and 1.76 (52%) in RPBE. Every one was too far uphill in every method, so the methods' spread doesn't show this error. VASP repeated three of them in all but RPBE, and was a further 0.05 to 0.36 eV uphill (2% to 13% of the error). In rev-vdW-DF2, 93 differences between them of over 0.3 eV (5.1 on average) were 15% off, and 95% had the right sign. So rev-vdW-DF2 missed our pass mark (0.5 eV and 15%). For 3 that burn two precursors' ligands, the mean absolute error was 5.53 eV (8.9% of the mean size) in rev-vdW-DF2, 4.46 (7.1%) in r²SCAN+rVV10, 5.67 (9.1%) in optB88-vdW and 4.88 (7.8%) in RPBE. So rev-vdW-DF2 missed our pass mark (the same).", "Against 15 barriers of small molecules on Ru, Rh, Ir and NiAl, derived from measurements (three are those of functionals that match molecular beams, one of them RPBE), the mean absolute error was 0.41 eV (46% of the mean size) in rev-vdW-DF2, 0.50 (55%) in r²SCAN+rVV10, 0.35 (39%) in optB88-vdW and 0.16 (18%) in RPBE. On average rev-vdW-DF2 put the 7 from the gas 0.56 eV (77%) too low, the 5 splittings on the surface 0.29 eV (31%) too low and the 3 recombinations 0.28 eV (22%) too high. In rev-vdW-DF2, 29 differences between them of over 0.2 eV (0.87 on average) were 58% off, and 86% had the right sign. So rev-vdW-DF2 missed our pass mark (0.2 eV and 25%, with differences under 50% off and 85% right in sign). RPBE met it. Trends between faces are barely tested. No measured case had a halogen, a precursor or a large ligand, or was on Mo or a silicide.", "Against 9 binding energies of H, O and small molecules on Ru, Rh and Ir, derived from measurements, the mean absolute error was 0.33 eV (29% of the mean size) in rev-vdW-DF2, 0.49 (43%) in r²SCAN+rVV10, 0.33 (29%) in optB88-vdW and 0.29 (25%) in RPBE. In rev-vdW-DF2, all of them were too strong. RPBE's error is mostly that of NH₃ and two alkanes, which it binds too weakly or not at all. In rev-vdW-DF2, 7 differences between them of over 0.2 eV (0.61 on average) were 25% off, and 100% had the right sign. So rev-vdW-DF2 missed our pass mark (0.2 eV and 25%, with differences under 50% off and 85% right in sign). Trends between faces are barely tested. No measured case had a halogen, a precursor or a large ligand, or was on Mo or a compound."], "this_network": {"fragments": 81, "steps": {"with a saddle": 109, "with no saddle on their lowest proposed path": 1, "with an estimated top": 5}, "layers": 15}, "how_steps_are_given": "Each functional's list is the reaction energy and the barrier (electronic, in eV), and log10 of the rate constant per second at 200, 300 and 400 °C. All are for the bare face, and count from reactants that lie apart, so crowding changes them. A rate is the constant times each reactant's coverage, and a landing's is for one site at its dose's pressure. The bonds and the prefactor are rev-vdW-DF2's, and the prefactor goes with the electronic barrier at 300 °C. The lists of fastest steps rank only scissions, chosen transfers and desorption, and not additions or most other reverse steps, which may be faster.", "cycle": {"simulation": "rev-vdW-DF2's at 400 °C", "outcome": "the cycles deposit an excess of the co-reactant's metal, with solid C favoured; the co-reactant by itself, from the clean face, goes on depositing its own metal", "route": "A closed route for one unit of film, which doesn't run at any useful rate. It's pieced together from the commonest steps in any of that simulation's cycles, with a preference for taking up a co-reactant and for ordinary by-products.", "net": {"reaction": "Ni(iPr-amd)2(g) + Al(CH3)3(g) → NiAl(s) + 2 CH3CH(CH3)NC(CH3)NC(CH3)CH3(g) + 3/2 C2H4(g) + 5/2 H2(g)", "electronic energy, and free energy at 200, 300 and 400 °C with each gas at 1 bar, in eV": {"rev-vdW-DF2": [1.0, -2.18, -2.72, -3.27], "r²SCAN+rVV10": [1.46, -1.72, -2.26, -2.81], "optB88-vdW": [1.22, -1.96, -2.5, -3.05], "RPBE": [0.35, -2.83, -3.37, -3.92]}, "agreement": "The functionals agree on the sign at 300 °C, where they differ by up to 1.11 eV, or 41% of its mean size.", "by_other_methods": {"about": "Enthalpy at 298 K, partly from measurement. The gases and the solid's free atoms are in each method, in Gaussians, with rev-vdW-DF2's vibrations. The atoms condense by their elements' measured enthalpies of sublimation (CRC Handbook, 2000), and a compound forms from its elements in rev-vdW-DF2. It has no spin–orbit coupling, whose lowering of a heavy atom would put deposition further downhill. No rate or simulation uses it. Against the tabulated enthalpies of 12 reductions of gaseous halides and oxides by H₂, the mean absolute error was 0.46 eV (20% of the mean size) in ωB97M-V, 0.55 (23%) in ωB97M(2) and 0.35 (15%) in CCSD(T). So ωB97M-V missed our pass mark (0.5 eV and 15%). On the 26 reactions by which the slabs' methods were checked, the mean absolute error was 0.72 eV (21% of the mean size) in ωB97M-V, 0.85 (25%) in ωB97M(2) and 0.32 (9.4%) in CCSD(T). On the 3 that burn ligands, the mean absolute error was 1.68 eV (2.7% of the mean size) in ωB97M-V, 1.68 (2.7%) in ωB97M(2) and 0.32 (2.1%) in CCSD(T) (on the 1 that gave a value). No scored case had Rh or Ir. The double hybrid ωB97M(2) can break down on Ni and Co complexes: it gives 4.0 eV for Ni(CO)4 → Ni + 4 CO, over twice CCSD(T)'s 1.9. No scored case had Co.", "enthalpy_at_25_°C_eV": {"ωB97M-V": 0.88, "ωB97M(2)": 1.15}}}, "doses": [{"dose": "Ni(iPr-amd)2", "sum": "Ni(iPr-amd)2(g) + Al* → NiAl(s) + 2 CH3CH(CH3)NC(CH3)NC(CH3)CH3(g) + H2(g)", "steps": [{"step": "Ni(iPr-amd)2(g) → Ni(iPr-amd)2*", "rev-vdW-DF2": [-1.11, 0.0, 3.6, 3.6, 3.6], "r²SCAN+rVV10": [-1.09, 0.0, 3.6, 3.6, 3.6], "optB88-vdW": [-1.41, 0.0, 3.6, 3.6, 3.6], "RPBE": [0.8, 0.8, -11.6, -10.0, -8.9]}, {"step": "Ni(iPr-amd)2* → Ni(CH3CH(CH3)NC(CH3)NC(CH3)CH3)(iPr-amd)* + H*", "rev-vdW-DF2": [-4.72, 0.0, 13.0, 13.1, 13.1], "r²SCAN+rVV10": [-4.91, 0.0, 13.0, 13.1, 13.1], "optB88-vdW": [-4.68, 0.0, 13.0, 13.1, 13.1], "RPBE": [-2.97, 0.0, 13.0, 13.1, 12.6], "bonds_at_the_saddle": "C–H 1.41 Å", "log10_prefactor": 13.1}, {"step": "Ni(CH3CH(CH3)NC(CH3)NC(CH3)CH3)(iPr-amd)* → Ni(iPr-amd)* + CH3CH(CH3)NC(CH3)NC(CH3)CH3*", "note": "Its top isn't a converged saddle, but is held where a learned potential's was.", "rev-vdW-DF2": [-1.29, 0.62, 6.0, 7.2, 8.0], "r²SCAN+rVV10": [-1.38, 0.71, 5.1, 6.4, 7.4], "optB88-vdW": [-1.28, 0.62, 6.0, 7.2, 8.1], "RPBE": [-1.68, 0.54, 6.9, 8.0, 8.7], "log10_prefactor": 12.7}, {"step": "Ni(iPr-amd)* → Ni(CH3CH(CH3)NC(CH3)NC(CH3)CH3)* + H*", "rev-vdW-DF2": [-0.19, 0.65, 7.3, 8.3, 9.0], "r²SCAN+rVV10": [-0.15, 0.6, 7.9, 8.8, 9.4], "optB88-vdW": [-0.22, 0.74, 6.3, 7.5, 8.4], "RPBE": [-0.58, 0.7, 6.8, 7.9, 8.7], "bonds_at_the_saddle": "C–H 1.57 Å", "log10_prefactor": 14.0}, {"step": "Ni(CH3CH(CH3)NC(CH3)NC(CH3)CH3)* → Ni* + CH3CH(CH3)NC(CH3)NC(CH3)CH3*", "rev-vdW-DF2": [-0.26, 1.05, 1.2, 3.2, 4.5], "r²SCAN+rVV10": [-0.11, 1.27, -1.1, 1.2, 2.9], "optB88-vdW": [-0.32, 0.98, 2.0, 3.8, 5.1], "RPBE": [-0.24, 1.19, -0.2, 2.0, 3.5], "bonds_at_the_saddle": "Ni–N 3.52 Å", "log10_prefactor": 12.4}, {"step": "CH3CH(CH3)NC(CH3)NC(CH3)CH3* → CH3CH(CH3)NC(CH3)NC(CH3)CH3(g)", "times": "2", "rev-vdW-DF2": [3.55, 3.55, -16.9, -10.5, -5.9], "r²SCAN+rVV10": [3.79, 3.79, -19.4, -12.5, -7.7], "optB88-vdW": [3.7, 3.7, -18.5, -11.8, -7.1], "RPBE": [1.77, 1.77, 2.0, 5.2, 7.4], "log10_prefactor": 20.8}, {"step": "2 H* → H2*", "rev-vdW-DF2": [1.0, 1.2, 0.7, 2.9, 4.5], "r²SCAN+rVV10": [1.13, 1.35, -0.9, 1.6, 3.4], "optB88-vdW": [1.07, 1.28, -0.2, 2.2, 3.9], "RPBE": [0.84, 1.16, 1.1, 3.3, 4.8], "bonds_at_the_saddle": "H–H 0.83 Å", "log10_prefactor": 13.5}, {"step": "H2* → H2(g)", "rev-vdW-DF2": [0.04, 0.04, 11.3, 11.2, 11.1], "r²SCAN+rVV10": [0.03, 0.03, 11.4, 11.3, 11.2], "optB88-vdW": [0.05, 0.05, 11.2, 11.1, 11.0], "RPBE": [0.0, 0.0, 11.7, 11.5, 11.4], "log10_prefactor": 11.5}, {"step": "Ni* → Ni(s)", "reaction_energy_eV": {"rev-vdW-DF2": 0.21, "r²SCAN+rVV10": -0.05, "optB88-vdW": 0.28, "RPBE": 0.38}}, {"step": "Ni(s) + Al* → NiAl(s)", "reaction_energy_eV": {"rev-vdW-DF2": -0.79, "r²SCAN+rVV10": -0.84, "optB88-vdW": -0.71, "RPBE": -0.78}}]}, {"dose": "Al(CH3)3", "sum": "Al(CH3)3(g) → Al* + 3/2 C2H4(g) + 3/2 H2(g)", "steps": [{"step": "Al(CH3)3(g) → Al(CH3)3*", "rev-vdW-DF2": [-1.49, 0.0, 5.0, 4.9, 4.9], "r²SCAN+rVV10": [-1.74, 0.0, 5.0, 4.9, 4.9], "optB88-vdW": [-1.47, 0.0, 5.0, 4.9, 4.9], "RPBE": [-0.5, 0.0, 3.9, 3.2, 2.8]}, {"step": "Al(CH3)3* → Al(CH3)2* + CH3*, with no saddle by assumption", "note": "Many starts of Al(CH3)3* fell apart as they relaxed on the learned potential PET-MAD, so the simulation lets it split and rejoin with no saddle, beside any path that has one. DFT didn't test that.", "reaction_energy_eV": {"rev-vdW-DF2": -0.74, "r²SCAN+rVV10": -0.69, "optB88-vdW": -0.77, "RPBE": -0.96}}, {"step": "Al(CH3)2* → Al(CH3)* + CH3*", "rev-vdW-DF2": [-0.82, 0.06, 11.9, 12.0, 12.1], "r²SCAN+rVV10": [-0.79, 0.16, 10.8, 11.1, 11.3], "optB88-vdW": [-0.89, 0.01, 12.4, 12.4, 12.4], "RPBE": [-0.97, 0.07, 11.7, 11.9, 12.0], "bonds_at_the_saddle": "Al–C 2.98 Å", "log10_prefactor": 12.5}, {"step": "Al(CH3)* → Al* + CH3*", "note": "Its top isn't a converged saddle, but is held where a learned potential's was.", "rev-vdW-DF2": [-0.22, 0.78, 3.4, 4.8, 5.8], "r²SCAN+rVV10": [-0.27, 0.82, 3.0, 4.5, 5.5], "optB88-vdW": [-0.23, 0.81, 3.1, 4.6, 5.6], "RPBE": [0.01, 1.11, 0.0, 2.0, 3.4], "log10_prefactor": 11.7}, {"step": "CH3* → CH2* + H*", "times": "3", "rev-vdW-DF2": [-0.2, 1.3, -0.3, 1.8, 3.4], "r²SCAN+rVV10": [-0.18, 1.35, -0.9, 1.4, 2.9], "optB88-vdW": [-0.26, 1.34, -0.7, 1.5, 3.0], "RPBE": [-0.08, 1.41, -1.5, 0.8, 2.5], "bonds_at_the_saddle": "C–H 1.59 Å", "log10_prefactor": 13.2}, {"step": "2 CH2* → C2H4*", "times": "3/2", "rev-vdW-DF2": [0.4, 2.02, -8.0, -4.2, -1.6], "r²SCAN+rVV10": [0.43, 2.08, -8.7, -4.8, -2.1], "optB88-vdW": [0.49, 2.08, -8.6, -4.8, -2.1], "RPBE": [0.38, 2.07, -8.6, -4.7, -2.0], "bonds_at_the_saddle": "C–C 2.31 Å", "log10_prefactor": 13.5}, {"step": "C2H4* → C2H4(g)", "times": "3/2", "rev-vdW-DF2": [1.8, 1.8, -2.3, 0.9, 3.2], "r²SCAN+rVV10": [1.92, 1.92, -3.7, -0.2, 2.2], "optB88-vdW": [1.85, 1.85, -2.9, 0.5, 2.8], "RPBE": [1.25, 1.25, 3.5, 5.8, 7.3], "log10_prefactor": 16.7}, {"step": "2 H* → H2*", "times": "3/2", "values": "as above"}, {"step": "H2* → H2(g)", "times": "3/2", "values": "as above"}]}]}, "competing_reactions": {"fastest_steps_of_each_reactant_and_ligand": {"Ni(iPr-amd)2*": [{"step": "Ni(iPr-amd)2* → Ni(CH3CH(CH3)NC(CH3)NC(CH3)CH3)(iPr-amd)* + H*", "values": "as above"}, {"step": "Ni(iPr-amd)2* + H* → Ni(iPr-amd)* + HiPr-amd*", "note": "Its top isn't a converged saddle, but is held where a learned potential's was.", "rev-vdW-DF2": [-5.38, 0.0, 13.0, 13.1, 13.1], "r²SCAN+rVV10": [-5.71, 0.0, 13.0, 13.1, 13.1], "optB88-vdW": [-5.19, 0.0, 13.0, 13.0, 12.6], "RPBE": [-3.87, 1.19, -1.0, 1.0, 2.4], "log10_prefactor": 13.1}, {"step": "Ni(iPr-amd)2* → Ni(iPr-amd)2(g)", "rev-vdW-DF2": [1.11, 1.11, 7.9, 9.9, 11.3], "r²SCAN+rVV10": [1.09, 1.09, 8.2, 10.1, 11.4], "optB88-vdW": [1.41, 1.41, 4.7, 7.2, 9.0], "RPBE": [-0.8, 0.0, 13.0, 13.1, 13.1], "log10_prefactor": 19.6}], "Al(CH3)3*": [{"step": "Al(CH3)3* → Al(CH3)2* + CH3*", "rev-vdW-DF2": [-0.74, 0.01, 12.4, 12.4, 12.4], "r²SCAN+rVV10": [-0.69, 0.13, 11.2, 11.4, 11.6], "optB88-vdW": [-0.77, 0.0, 12.7, 12.6, 12.6], "RPBE": [-0.96, 0.0, 13.0, 12.9, 12.9], "bonds_at_the_saddle": "Al–C 3.02 Å", "log10_prefactor": 12.5}, {"step": "Al(CH3)3* → Al(CH3)3(g)", "rev-vdW-DF2": [1.49, 1.49, 3.5, 6.1, 7.9], "r²SCAN+rVV10": [1.74, 1.74, 0.9, 3.9, 6.0], "optB88-vdW": [1.47, 1.47, 3.7, 6.2, 8.0], "RPBE": [0.5, 0.5, 13.0, 13.1, 13.1], "log10_prefactor": 19.2}], "iPr-amd*": [{"step": "iPr-amd* → CH3CH(CH3)NCCH3* + CH3CH(CH3)N*", "rev-vdW-DF2": [-0.56, 0.2, 11.0, 11.3, 11.4], "r²SCAN+rVV10": [-0.46, 0.21, 10.9, 11.1, 11.3], "optB88-vdW": [-0.68, 0.13, 11.8, 11.9, 11.9], "RPBE": [-0.54, 0.48, 8.1, 8.8, 9.3], "bonds_at_the_saddle": "C–N 1.92 Å", "log10_prefactor": 13.0}, {"step": "iPr-amd* → CH3CH(CH3)NC(CH3)NC(CH3)CH3* + H*", "rev-vdW-DF2": [-0.14, 0.63, 6.8, 7.6, 8.2], "r²SCAN+rVV10": [-0.12, 0.64, 6.7, 7.6, 8.2], "optB88-vdW": [-0.2, 0.63, 6.8, 7.7, 8.2], "RPBE": [0.02, 1.07, 2.1, 3.8, 4.9], "bonds_at_the_saddle": "C–H 1.61 Å", "log10_prefactor": 13.2}], "CH3*": [{"step": "CH3* → CH2* + H*", "values": "as above"}, {"step": "CH3* → CH3(g)", "rev-vdW-DF2": [2.71, 2.71, -12.1, -7.3, -4.0], "r²SCAN+rVV10": [2.61, 2.61, -11.1, -6.5, -3.3], "optB88-vdW": [2.72, 2.72, -12.2, -7.4, -4.1], "RPBE": [2.31, 2.31, -7.9, -3.9, -1.0], "log10_prefactor": 16.5}]}, "the_precursor_alone": {"about": "One dose and purge of the precursor on the clean face at 400 °C, in rev-vdW-DF2's simulation.", "gases_given_off_less_taken_up_per_nm2": {"H2(g)": 5.5, "Ni(iPr-amd)2(g)": -0.6, "CH3CH(CH3)NC(CH3)NC(CH3)CH3(g)": 0.035}, "left_on_each_nm2": {"CH2C(CH2)N*": 2.1, "C2*": 1.1, "Ni*": 0.97, "Al*": 0.31, "N*": 0.26, "CHCHCH*": 0.24}, "one_of_its_routes": "Ni(iPr-amd)2(g) → Ni* + 4 CH2C(CH2)N* + 9 H2(g) + 2 C2*", "steps": [{"step": "Ni(iPr-amd)2(g) → Ni(iPr-amd)2*", "values": "as above"}, {"step": "Ni(iPr-amd)2* → Ni(CH3CH(CH3)NC(CH3)NC(CH3)CH3)(iPr-amd)* + H*", "values": "as above"}, {"step": "Ni(CH3CH(CH3)NC(CH3)NC(CH3)CH3)(iPr-amd)* → Ni(iPr-amd)* + CH3CH(CH3)NC(CH3)NC(CH3)CH3*", "values": "as above"}, {"step": "Ni(iPr-amd)* → Ni* + iPr-amd*", "note": "Its lowest proposed path had no saddle. Any further barrier is the height of a pose on that path over the lowest one.", "rev-vdW-DF2": [-0.3, 0.74, 5.9, 7.3, 8.4], "r²SCAN+rVV10": [-0.14, 0.85, 4.8, 6.4, 7.6], "optB88-vdW": [-0.35, 0.72, 6.1, 7.5, 8.5], "RPBE": [-0.85, 0.72, 6.2, 7.6, 8.5], "log10_prefactor": 13.9}, {"step": "iPr-amd* → CH3CH(CH3)NCCH3* + CH3CH(CH3)N*", "times": "2", "values": "as above"}, {"step": "CH3CH(CH3)NCCH3* → CH3C(CH3)NCCH3* + H*", "times": "2", "rev-vdW-DF2": [0.33, 0.88, 4.5, 5.9, 6.9], "r²SCAN+rVV10": [0.41, 0.91, 4.1, 5.6, 6.7], "optB88-vdW": [0.31, 0.91, 4.2, 5.7, 6.7], "RPBE": [0.48, 0.97, 3.6, 5.1, 6.3], "bonds_at_the_saddle": "C–H 1.59 Å", "log10_prefactor": 13.7}, {"step": "CH3C(CH3)NCCH3* → CH3C(CH3)N* + CH3C*", "times": "2", "rev-vdW-DF2": [-0.93, 0.77, 6.6, 8.0, 9.0], "r²SCAN+rVV10": [-1.08, 0.55, 9.0, 10.0, 10.7], "optB88-vdW": [-0.99, 0.72, 7.1, 8.4, 9.4], "RPBE": [-1.37, 0.62, 8.2, 9.3, 10.1], "bonds_at_the_saddle": "C–N 1.84 Å", "log10_prefactor": 14.8}, {"step": "CH3CH(CH3)N* → CH3C(CH3)N* + H*", "times": "2", "rev-vdW-DF2": [-0.41, 0.17, 12.0, 12.1, 12.2], "r²SCAN+rVV10": [-0.47, 0.13, 12.5, 12.5, 12.5], "optB88-vdW": [-0.42, 0.2, 11.7, 11.9, 12.0], "RPBE": [-0.45, 0.31, 10.5, 10.9, 11.2], "bonds_at_the_saddle": "C–H 1.54 Å", "log10_prefactor": 13.6}, {"step": "CH3C(CH3)N* → CH3C(CH2)N* + H*", "times": "4", "rev-vdW-DF2": [-0.44, 0.91, 3.7, 5.1, 6.1], "r²SCAN+rVV10": [-0.51, 1.0, 2.8, 4.3, 5.4], "optB88-vdW": [-0.49, 0.89, 3.9, 5.2, 6.2], "RPBE": [-0.14, 1.12, 1.5, 3.2, 4.5], "bonds_at_the_saddle": "C–H 1.70 Å", "log10_prefactor": 13.1}, {"step": "CH3C(CH2)N* → CH2C(CH2)N* + H*", "times": "4", "rev-vdW-DF2": [-0.96, 0.88, 4.8, 6.1, 7.1], "r²SCAN+rVV10": [-1.03, 1.01, 3.4, 5.0, 6.1], "optB88-vdW": [-1.01, 0.84, 5.1, 6.4, 7.4], "RPBE": [-0.79, 0.97, 3.8, 5.3, 6.4], "bonds_at_the_saddle": "C–H 1.81 Å", "log10_prefactor": 13.9}, {"step": "CH3C* → CH2C* + H*", "times": "2", "rev-vdW-DF2": [0.03, 1.3, -0.2, 2.0, 3.5], "r²SCAN+rVV10": [-0.07, 1.39, -1.1, 1.3, 2.9], "optB88-vdW": [0.02, 1.29, 0.0, 2.1, 3.6], "RPBE": [0.3, 1.48, -2.1, 0.4, 2.2], "bonds_at_the_saddle": "C–H 1.51 Å", "log10_prefactor": 13.4}, {"step": "CH2C* → CHC* + H*", "times": "2", "rev-vdW-DF2": [-0.05, 0.9, 4.8, 6.2, 7.3], "r²SCAN+rVV10": [0.01, 0.95, 4.3, 5.8, 6.9], "optB88-vdW": [-0.11, 0.88, 5.0, 6.4, 7.4], "RPBE": [0.05, 1.01, 3.6, 5.3, 6.4], "bonds_at_the_saddle": "C–H 1.84 Å", "log10_prefactor": 14.1}, {"step": "CHC* → C2* + H*", "times": "2", "rev-vdW-DF2": [0.21, 1.21, 1.5, 3.5, 5.0], "r²SCAN+rVV10": [0.24, 1.19, 1.7, 3.8, 5.2], "optB88-vdW": [0.12, 1.17, 1.9, 3.9, 5.3], "RPBE": [0.28, 1.26, 0.9, 3.1, 4.6], "bonds_at_the_saddle": "C–H 1.85 Å", "log10_prefactor": 14.2}, {"step": "CH3CH(CH3)NC(CH3)NC(CH3)CH3* + H* → iPr-amd*", "rev-vdW-DF2": [0.14, 0.77, 3.9, 5.3, 6.3], "r²SCAN+rVV10": [0.12, 0.76, 4.1, 5.4, 6.4], "optB88-vdW": [0.2, 0.83, 3.3, 4.8, 5.8], "RPBE": [-0.02, 1.05, 1.0, 2.9, 4.2], "bonds_at_the_saddle": "C–H 1.61 Å", "log10_prefactor": 12.1}, {"step": "2 H* → H2*", "times": "9", "values": "as above"}, {"step": "H2* → H2(g)", "times": "9", "values": "as above"}]}, "by_thermodynamics": {"about": "Each reactant's most favourable overall reaction by itself or with the film, whatever its rate, among the calculated solids and this network's gases, by rev-vdW-DF2's free energy at 300 °C.", "Ni(iPr-amd)2": {"reaction": "23/2 NiAl(s) + Ni(iPr-amd)2(g) → 5/2 Ni5Al3(s) + 4 AlN(s) + 15/2 C(s) + 17/2 CH4(g)", "electronic energy, and free energy at 200, 300 and 400 °C with each gas at 1 bar, in eV": {"rev-vdW-DF2": [-12.91, -17.78, -18.63, -19.46], "r²SCAN+rVV10": [-13.22, -18.09, -18.94, -19.77], "optB88-vdW": [-13.97, -18.84, -19.69, -20.52], "RPBE": [-11.65, -16.52, -17.37, -18.2]}, "agreement": "The functionals agree on the sign at 300 °C, where they differ by up to 2.32 eV, or 12% of its mean size."}, "Al(CH3)3": {"reaction": "2 NiAl(s) + Al(CH3)3(g) → Ni2Al3(s) + 3/4 C(s) + 9/4 CH4(g)", "electronic energy, and free energy at 200, 300 and 400 °C with each gas at 1 bar, in eV": {"rev-vdW-DF2": [-1.76, -2.04, -2.1, -2.16], "r²SCAN+rVV10": [-1.78, -2.06, -2.12, -2.18], "optB88-vdW": [-1.71, -1.98, -2.04, -2.1], "RPBE": [-1.58, -1.86, -1.92, -1.98]}, "agreement": "The functionals agree on the sign at 300 °C, where they differ by up to 0.20 eV, or 10% of its mean size."}}, "decomposition_in_the_gas": {"method": "Single points in Gaussian bases in our DFT code, on PBE0-D3(BJ) structures, for the single steps that a search with the learned potential OrbMol-v2 found likeliest. Saddles have transition-state theory's rates, and bonds that break without one a ceiling, from rejoining at every collision. The rates are for 10 Pa of the vapour in 100 Pa of N2, and are forward ones alone, so less is lost where the products rejoin. Surfaces, chains and routes of several steps aren't counted, and can be far faster. Against 5 measured rates of silanes' and aluminium alkyls' eliminations at high pressure, the rates were off by a mean factor of 18.1 in ωB97M-V, 19.8 in PBE0-D3(BJ) and 86.0 in r²SCAN-D4. As free-energy barriers, in ωB97M-V, 8 differences between them of over 0.2 eV (0.68 on average) were 29% off, and 100% had the right sign. So ωB97M-V missed our pass mark (tenfold, with differences under 50% off and 85% right in sign). No transition metal's rate was checked, nor the slowing at low pressure. These rates aren't in the simulation.", "Ni(iPr-amd)2": {"no_result": "It isn't given here."}, "Al(CH3)3": {"fastest_at_400_°C": "Al(CH3)3 → Al(CH3)2 + CH3", "log10 of a ceiling on the calculated channels' forward rate per second at 200, 300 and 400 °C": {"ωB97M-V": [-21.6, -14.8, -9.9], "PBE0-D3(BJ)": [-18.9, -12.6, -8.1], "r²SCAN-D4": [-17.6, -11.4, -7.1], "ωB97M(2)": [-21.1, -14.3, -9.6], "CCSD(T)": [-20.3, -13.7, -9.0]}}}}, "simulated_growth": {"about": "Simulated every 25 °C. Growth is the metal's atoms a nm² in the last cycle, and counts from 0.15. It's unlimited, as in chemical vapour deposition, if it's over 30 or if a dose of the precursor by itself still deposits over a quarter as much after 200 to 1,900 s of it, on the shared steps, which lack any traps or routes that this cycle's add. That deposit may then still be changing, by tenfold or more. What one reactant deposits otherwise is named at about that share, and etching is a net loss of the metal. Such rates assume an endless supply of gas. Self-limited growth needn't be saturated, since the cycle may clear the residues that stop a reactant by itself. A window is where growth is self-limited, the metal's share of the deposit is within 9 at.% of the film's, the precursor doesn't go on depositing with its residues, and no foreign solid is named. One is named only if it's favoured at the end of every dose (in unlimited growth, of the precursor's), among the elements and the incomplete set of compounds, nearly all binary, that were calculated. The face also has to hold over one atom a nm² of each of its foreign elements, even if only in whole ligands, so a solid may be favoured within a window too. Of several, the one that gains most for each of its atoms is named, though another may be more stable. All four functionals put every checked deposition from a halide, a carbonyl or RuO4 too far uphill, by about half of its enthalpy's mean size, so a lack of growth, or etching, may be false even where they agree.", "doubt": "The precursor's carbon has no sink in the model's main runs, so any that stays shuts the face, and limits the growth by assumption. A lack of deposition by the precursor alone, or a window's upper end, is therefore no sign that it's stable. In the other limit, if its carbon can also become graphite with no barrier, which may be too easy, the precursor alone still stops up to 650 °C in rev-vdW-DF2. Other residues, or fragments that don't reach bare C, can still shut the face, so that is no sign of stability either. In r²SCAN+rVV10 the equations couldn't be integrated at some temperatures up to 400 °C, which count as giving no growth.", "rev-vdW-DF2": {"outcomes": {"50 to 75 °C": "no growth of NiAl, with solid AlN favoured", "100 to 325 °C": "no growth of NiAl, with solid C favoured", "350 °C": "no growth of NiAl, with solid C favoured; the co-reactant by itself, from the clean face, goes on depositing its own metal", "375 to 400 °C": "the cycles deposit an excess of the co-reactant's metal, with solid C favoured; the co-reactant by itself, from the clean face, goes on depositing its own metal", "425 °C": "the equations couldn't be integrated", "450 °C": "the cycles deposit an excess of the co-reactant's metal, with solid C favoured; the co-reactant by itself, from the clean face, goes on depositing its own metal", "475 to 500 °C": "the equations couldn't be integrated", "525 to 650 °C": "the cycles deposit an excess of the co-reactant's metal, with solid C favoured; the co-reactant by itself, from the clean face, goes on depositing its own metal"}, "°C": [100, 150, 200, 250, 300, 350, 400], "Ni in a cycle": [0, 0, 0.0076, 0, 0, 0, 0], "Al in a cycle": [0, 0, 0.0079, 0.02, 0.037, 0.36, 3.6], "Ni from the precursor alone, with no sink for its carbon": [0, 0, 0, 0, 0, 0, 0], "Ni from the precursor alone, if its residues can form solids, and its carbon graphite, with no barrier": [0, 0, 0, 0, 0, 0, 0], "atoms from Al(CH3)3 alone, in one dose after a long exposure of the clean face": [0, 0, 0, 0.02, 0.023, 0.36, 3.6], "still_changing_in_the_last_cycle": "275 to 325 °C", "C left in broken ligands by its first dose": [14, 12, 12, 11, 9.6, 9.5, 9.4], "at_350_°C_where_the_cycles_give_no_growth": {"left_on_each_nm2": {"Al*": 11, "Al(CH3)*": 6.0, "C*": 3.5, "CH2C(CH2)N*": 2.3}}}, "r²SCAN+rVV10": {"outcomes": {"50 to 250 °C": "no growth of NiAl, with solid C favoured", "275 to 300 °C": "no growth of NiAl, with solid C favoured; the co-reactant by itself, from the clean face, goes on depositing its own metal", "325 °C": "the cycles deposit an excess of the co-reactant's metal, with solid C favoured; the co-reactant by itself, from the clean face, goes on depositing its own metal", "350 °C": "the equations couldn't be integrated", "375 to 400 °C": "the cycles deposit an excess of the co-reactant's metal, with solid C favoured; the co-reactant by itself, from the clean face, goes on depositing its own metal", "425 °C": "the equations couldn't be integrated", "450 °C": "the cycles deposit an excess of the co-reactant's metal, with solid C favoured; the co-reactant by itself, from the clean face, goes on depositing its own metal", "475 to 500 °C": "the equations couldn't be integrated", "525 to 650 °C": "the cycles deposit an excess of the co-reactant's metal, with solid C favoured; the co-reactant by itself, from the clean face, goes on depositing its own metal"}, "°C": [100, 150, 200, 250, 300, 400], "Ni in a cycle": [0, 0, 0, 0, 0, 0], "Al in a cycle": [0, 0, 0.012, 0.043, 0.77, 59], "Ni from the precursor alone, with no sink for its carbon": [0, 0, 0, 0, 0, 0], "Ni from the precursor alone, if its residues can form solids, and its carbon graphite, with no barrier": [0, 0, 0, 0, 0, 0], "atoms from Al(CH3)3 alone, in one dose after a long exposure of the clean face": [0, 0, 0.013, 0.024, 0.78, 66], "still_changing_in_the_last_cycle": "200 °C", "C left in broken ligands by its first dose": [14, 13, 12, 11, 10, 9.6], "at_300_°C_where_the_cycles_give_no_growth": {"left_on_each_nm2": {"Al*": 9.1, "Al(CH3)*": 6.0, "C*": 3.0, "CH2C(CH2)N*": 2.5}}}, "optB88-vdW": {"outcomes": {"50 °C": "no growth of NiAl", "75 to 100 °C": "no growth of NiAl, with solid AlN favoured", "125 to 325 °C": "no growth of NiAl, with solid C favoured", "350 to 375 °C": "no growth of NiAl, with solid C favoured; the co-reactant by itself, from the clean face, goes on depositing its own metal", "400 to 425 °C": "the cycles deposit an excess of the co-reactant's metal, with solid C favoured; the co-reactant by itself, from the clean face, goes on depositing its own metal", "450 °C": "the equations couldn't be integrated", "475 °C": "the cycles deposit an excess of the co-reactant's metal, with solid C favoured; the co-reactant by itself, from the clean face, goes on depositing its own metal", "500 °C": "the equations couldn't be integrated", "525 to 650 °C": "the cycles deposit an excess of the co-reactant's metal, with solid C favoured; the co-reactant by itself, from the clean face, goes on depositing its own metal"}, "°C": [100, 150, 200, 250, 300, 350, 400], "Ni in a cycle": [0, 0, 0.006, 0, 0, 0, 0], "Al in a cycle": [0, 0, 0.0061, 0.011, 0.03, 0.29, 2.8], "Ni from the precursor alone, with no sink for its carbon": [0, 0, 0, 0, 0, 0, 0], "Ni from the precursor alone, if its residues can form solids, and its carbon graphite, with no barrier": [0, 0, 0, 0, 0, 0, 0], "atoms from Al(CH3)3 alone, in one dose after a long exposure of the clean face": [0, 0, 0, 0.0066, 0.028, 0.28, 2.8], "still_changing_in_the_last_cycle": "225 to 250 and 300 to 325 °C", "C left in broken ligands by its first dose": [14, 13, 12, 12, 10, 9.7, 9.5], "at_375_°C_where_the_cycles_give_no_growth": {"left_on_each_nm2": {"Al*": 9.8, "Al(CH3)*": 6.0, "C*": 3.5, "CH2C(CH2)N*": 2.4}}}, "RPBE": {"outcomes": {"50 to 100 °C": "no growth of NiAl", "125 to 275 °C": "no growth of NiAl, with solid C favoured", "300 to 325 °C": "no growth of NiAl, with solid C favoured; the co-reactant by itself, from the clean face, goes on depositing its own metal", "350 to 650 °C": "the cycles deposit an excess of the co-reactant's metal, with solid C favoured; the co-reactant by itself, from the clean face, goes on depositing its own metal"}, "°C": [100, 150, 200, 250, 300, 350, 400], "Ni in a cycle": [0, 0, 0, 0, 0, 0, 0], "Al in a cycle": [0, 0, 0.0063, 0.011, 0.32, 2.3, 12], "Ni from the precursor alone, with no sink for its carbon": [0, 0, 0, 0, 0, 0, 0], "Ni from the precursor alone, if its residues can form solids, and its carbon graphite, with no barrier": [0, 0, 0, 0, 0, 0, 0], "atoms from Al(CH3)3 alone, in one dose after a long exposure of the clean face": [0.0066, 0, 0.0058, 0.0091, 0.28, 2.1, 11], "still_changing_in_the_last_cycle": "225, 275 and 325 °C", "C left in broken ligands by its first dose": [0, 0, 0, 0, 0, 0, 0], "at_325_°C_where_the_cycles_give_no_growth": {"left_on_each_nm2": {"Al*": 9.6, "C*": 9.0, "Al(CH3)*": 4.1}}}, "rev-vdW-DF2, if every adsorbate crowds every other": {"50 to 325 °C": "no growth of NiAl, with solid C favoured", "350 °C": "no growth of NiAl, with solid C favoured; the co-reactant by itself, from the clean face, goes on depositing its own metal", "375 to 650 °C": "the cycles deposit an excess of the co-reactant's metal, with solid C favoured; the co-reactant by itself, from the clean face, goes on depositing its own metal"}}, "one_simulated_cycle": {"about": "Cycle 100 of rev-vdW-DF2's simulation at 400 °C, on each nm². Only the largest amounts are given.", "doses": [{"dose": "Ni(iPr-amd)2", "gases_given_off_less_taken_up": {"Al(CH3)3(g)": 0.066, "CH3(g)": 0.061}, "left_after_its_purge": {"Al*": 10, "Al(CH3)*": 5.2, "C*": 4.0, "CH2C(CH2)N*": 2.1, "N*": 0.24}, "change_in_solids": {"Al(s)": 0.2}}, {"dose": "Al(CH3)3", "gases_given_off_less_taken_up": {"CH3(g)": 11, "Al(CH3)3(g)": -3.7, "H2(g)": 0.018, "C2H2(g)": 0.009}, "left_after_its_purge": {"Al*": 10, "Al(CH3)*": 5.5, "C*": 4.0, "CH2C(CH2)N*": 2.1, "N*": 0.24}, "change_in_solids": {"Al(s)": 3.4}}]}, "simulated_window_up_to_400_°C": {"rev-vdW-DF2": "none", "r²SCAN+rVV10": "none", "optB88-vdW": "none", "RPBE": "none", "agreement": "No functional has one.", "rev-vdW-DF2, if every adsorbate crowds every other": "none"}}